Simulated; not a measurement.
{"formula": "PaSe2I2", "space_group": "C2/m", "property": "orbital make-up of the electronic states", "method": {"name": "r²SCAN+rVV10, with Löwdin's projections of the states", "program": "our DFT code", "known_error": "In our tests on 61 crystals, our DFT code and VASP agreed within 0.05 eV on a centre and 1 point on a share nine times in ten, but another choice of orbitals often changes a share by 10 to 60% of itself, and typically moves a centre by 0.1 eV, or by 0.3 for an early metal's d and 0.7 for a metal's p."}, "notes": ["Our DFT code projects the states on free atoms' orbitals, made orthogonal by Löwdin's method, and our own script averages over energy, so counts and shares are approximate.", "A shell's centre is the mean energy of the middle 80% of its filled states, over all its element's atoms, and its marks are the means around their 10% and 90% points. Its count includes its share of the bonds, so a formally empty shell has one too.", "Energies are from the valence-band top, and states are counted down to −12 eV, or −17 for Pa 6d, Se 4p and I 5p. A shell may have gaps between its marks, so its centre is a mean and needn't be a level. Weight in a distant band can pull a mark far out, and the centre too.", "In reality the 5f states of Pa are much changed by spin–orbit coupling and by correlation, which are left out, so their figures are only a rough guide.", "The shares of the highest filled and the lowest empty state are means over any states that are degenerate with them. Those within 0.3 eV can differ, since a flatter band nearby can outweigh that state.", "The rest of the states lies in shells that aren't named, such as most elements' outer s, or in no orbital, as between the atoms. Most metals' empty p shells aren't projected on, so their neighbours' counts and shares take in part of that weight.", "The d shell of Pa is wide enough to take in part of the neighbours' states, so its weight in the filled states can be too high.", "These states are calculated without spin–orbit coupling, which would split I 5p and Se 4p, and could mix or swap the make-up of the band edges.", "The remaining notes are on the crystal's structure and ground state.", "Few compounds of Pa have been made, so a missing competing phase is likelier than usual.", "A partly filled 5f shell has several states in r²SCAN, and a calculation can end in one that is up to 0.1 eV per atom above the lowest, with another gap and another ranking of the magnetic orders.", "r²SCAN puts the filled 5f levels of protactinium too high and the empty ones too low, so the real gap may be much wider than r²SCAN's, as it was by 1.5 to 2 eV in our tests of three dioxides.", "The ground state's band edges weren't searched for again with spin–orbit coupling, so its gap with that may be too wide. The ground state's two gaps alone don't show whether spin–orbit coupling has inverted the bands.", "r²SCAN+rVV10 can choose the wrong magnetic order, or give one to a crystal that really has none."], "caution": "The crystal's structure or ground state is in some doubt; see the notes after the results.", "structure": {"cell": {"a": 7.567, "b": 13.326, "c": 7.664, "beta": 111.05}, "sites": [["Pa", "4g", 0, 0.1372, 0], ["Se", "4i", 0.1338, 0, 0.3165], ["Se", "4i", 0.319, 0, 0.1275], ["I", "8j", 0.237, 0.1972, 0.7471]], "relaxed_in": "r²SCAN+rVV10", "starting_structure": "a calculated one from the Alexandria database"}, "values": {"filled_shells": {"Pa 6d": {"electrons_per_atom": 2.6, "centre_eV": null, "lower_mark_eV": null, "upper_mark_eV": -2.1}, "Pa 5f": {"electrons_per_atom": 1.8, "centre_eV": -1.38, "lower_mark_eV": -3.5, "upper_mark_eV": -0.1}, "Se 4p": {"electrons_per_atom": 4.1, "centre_eV": -3.65, "lower_mark_eV": -5.6, "upper_mark_eV": -1.8}, "I 5p": {"electrons_per_atom": 5.1, "centre_eV": -3.29, "lower_mark_eV": -4.7, "upper_mark_eV": -2.2}}, "shares_within_0.3_eV_of_the_valence_band_top_percent": {"Pa 5f": 90, "I 5p": 4, "Se 4p": 3, "Pa 6d": 3, "the rest": 1}, "shares_within_0.3_eV_of_the_conduction_band_bottom_percent": {"Pa 5f": 81, "Pa 6d": 8, "Se 4p": 7, "I 5p": 2, "the rest": 2}, "shares_of_the_highest_filled_state_percent": {"Pa 5f": 91, "I 5p": 5, "Se 4p": 2, "Pa 6d": 2, "the rest": 1}, "shares_of_the_lowest_empty_state_percent": {"Pa 5f": 75, "Se 4p": 15, "Pa 6d": 6, "the rest": 3}, "other_spins_edge_below_the_valence_band_top_eV": 1.54, "other_spins_edge_above_the_conduction_band_bottom_eV": 0.39, "top_and_bottom_have_opposite_spins": false}, "ground_state": {"method": "r²SCAN+rVV10", "program": "our DFT code", "energy_above_hull_meV_per_atom": 48, "magnetic_order": "ferromagnetic", "kind_of_order_is_decided_in_this_method": false}, "notes_on_the_results": {"notes": ["Part of Pa 6d lies far down, among the s bands, which pull its lower mark down to −13.5 eV, and can pull its centre too, which comes out at −4.90 eV, so neither is given as a value.", "The remaining notes are on the crystal's structure and ground state.", "The ground state's moments on protactinium are the spins alone, without the orbital moments that spin–orbit coupling brings. The real moments on protactinium, and their order, may be quite different, or they may vanish.", "The magnetic order is undecided, since an order that lay near or below parallel spins in rougher runs has no final run on this structure.", "A distortion to a lower symmetry strains the crystal by up to 0.2% and shifts atoms by up to 0.03 Å, which is averaged out in the structure that is given."]}, "run_times": {"this_property": ["Our DFT code, r²SCAN+rVV10 single point with density of states (20 atoms, 48 k-points, 280-point k-mesh for the density of states, spin-polarised): 8.0 min on 16 vCPUs (Intel Xeon)."]}}